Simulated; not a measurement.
{"formula": "Tc3NiP4", "space_group": "Pm", "property": "Bader charges", "method": {"name": "r²SCAN, with Bader's analysis of the density", "program": "our DFT code", "known_error": "In our tests on over 100 crystals, our DFT code's and VASP's mean charges of an element differed by 0.01 e in the median, and by about 0.3 e at most, in perchlorates, where our DFT code's match a calculation with all the electrons."}, "notes": ["Sites are numbered by element in the order of the structure's list, and are given only where an element's atoms differ by 0.05 e or more.", "A Bader charge is not an oxidation state: in a salt it's usually smaller, and in an alloy it also counts how the atoms share the space.", "Our own script averages the atoms' charges, and gives any maximum of the density on a bond between two like atoms of a non-metal or metalloid to those atoms.", "Electrons between the atoms, as in an electride, count as an atom's unless the density has a maximum there."], "structure": {"cell": {"a": 5.55, "b": 3.114, "c": 6.125, "beta": 89.76}, "sites": [["Tc", "1a", 0, 0, 0], ["Tc", "1a", 0.4991, 0, 0.8831], ["Tc", "1b", 0.0057, 0.5, 0.3957], ["Ni", "1b", 0.5024, 0.5, 0.4702], ["P", "1a", 0.3148, 0, 0.2588], ["P", "1a", 0.8115, 0, 0.6304], ["P", "1b", 0.1994, 0.5, 0.7493], ["P", "1b", 0.6988, 0.5, 0.1225]], "relaxed_in": "r²SCAN", "starting_structure": "a calculated one, made by putting other elements into a structure from the Materials Project or the Crystallography Open Database and relaxing it with the learned potential PET-OMat"}, "values": {"mean_charges_e": {"Tc": 0.44, "Ni": 0.27, "P": -0.4}, "charges_of_unlike_sites_e": {"P1": -0.37, "P2": -0.39, "P3": -0.42, "P4": -0.41}, "mean_basin_volumes_Å3": {"Tc": 13.3, "Ni": 10.2, "P": 13.9}}, "ground_state": {"method": "r²SCAN", "program": "our DFT code", "energy_above_hull_meV_per_atom": 0, "magnetic_order": "none"}, "run_times": {"this_property": ["Our DFT code, r²SCAN single point with Bader charges (8 atoms, 768 k-points): 30 s on 16 vCPUs (Intel Xeon)."]}}